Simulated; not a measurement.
{"series": "Wet etching of Si(OH)₂–CH₂ in the ring Si(OH)₂CH₂(SiH₂CH₂), with 3 further water molecules", "what_changes": "the etchant", "about": "These values are gathered from the members' own records, and the series may have further members that aren't given here. A pair of members is compared in the methods that have both. The methods disagree on it if two put it in opposite orders, each by more than any stated margin, and it's otherwise too close to tell if one is within that margin. Signs are counted likewise. A percentage is null where the mean size is within the margin. Agreement between methods doesn't show that they're right.", "quantities": [{"quantity": "the free-energy barrier at 25 °C, in kJ/mol, as the largest rise from the separate reactants, their complex or an intermediate", "methods_and_checks": ["Each cluster is a free molecule, whose name gives the bond that breaks after a dash, or as atoms 1 and 2 of its SMILES, and one step's rate isn't a film's etch rate. The functionals' values are def2-TZVPD single points by PySCF 2.15.1, in SMD water unless another continuum is named, on B3LYP-D4's structures, which a learned potential proposed, and with B3LYP-D4's vibrations. Any CCSD(T) is Psi4 1.11's DLPNO, with MP2's correction to the basis limit and ωB97M-V's solvation. The separate reactants are the cluster alone, and the etchant with its waters, each at 1 mol/L but for water, which is pure. Every method's barrier is along the path whose top is the lowest found by ωB97M-V, though it may start from a minimum beside that path, and every method's highest free energy is on that same path, which needn't be the lowest by the other methods. These calculations missed their check against measurements. ωB97M-V's barriers are 13 kJ/mol (17%) off on average for molecules in water, and order 49 of 53 clearly different pairs rightly, but its differences are about as far off as the measured ones are large. Against films' etch rates it's 27 kJ/mol (30%) off for Si, Ge and their compounds, and 44 (54%) too low for metals' oxides. It orders only 24 of 35 clear pairs of films rightly, and wrongly makes nitride faster than silica in dilute HF, and Ge slower than Si in H₂O₂.", {"for": ["OH⁻", "H₃O⁺ (hydrolysis)"], "about": "Water's own path also runs in such a bath, so a barrier above water's doesn't mean that this etchant slows the step."}, {"for": ["H₃O⁺ (hydrolysis)"], "about": "H₃O⁺ has to stay beside the bond, and one of its own few waters attacks, so its barrier is probably higher than in a bath. "}], "members": [{"member": "water", "note": "Direct.", "ωB97M-V": 123.2, "PBE0-D3(BJ)": 119.4, "r²SCAN-D4": 111.6, "LC-ωPBE-D3(BJ)": 132.4, "CCSD(T)": 130.9, "ωB97M-V in C-PCM": 128.0}, {"member": "OH⁻", "note": "Associative.", "ωB97M-V": 46.7, "PBE0-D3(BJ)": 52.6, "r²SCAN-D4": 50.7, "LC-ωPBE-D3(BJ)": 56.9, "CCSD(T)": 50.6, "ωB97M-V in C-PCM": 42.5}, {"member": "H₃O⁺ (hydrolysis)", "note": "Direct.", "PBE0-D3(BJ)": 107.2, "r²SCAN-D4": 98.1, "LC-ωPBE-D3(BJ)": 117.2, "CCSD(T)": 122.3, "ωB97M-V in C-PCM": 111.8}, {"member": "HF", "note": "Associative.", "ωB97M-V": 95.9, "PBE0-D3(BJ)": 95.2, "r²SCAN-D4": 83.9, "LC-ωPBE-D3(BJ)": 103.4, "CCSD(T)": 104.5, "ωB97M-V in C-PCM": 108.1}, {"member": "F⁻", "note": "Associative.", "ωB97M-V": 67.9, "PBE0-D3(BJ)": 73.6, "r²SCAN-D4": 63.2, "LC-ωPBE-D3(BJ)": 85.6, "CCSD(T)": 68.8, "ωB97M-V in C-PCM": 64.1}, {"member": "HF₂⁻", "note": "Associative.", "ωB97M-V": 85.6, "PBE0-D3(BJ)": 86.7, "r²SCAN-D4": 75.6, "LC-ωPBE-D3(BJ)": 99.9, "ωB97M-V in C-PCM": 80.6}]}, {"quantity": "the path's highest free energy above the separate reactants at 25 °C, in kJ/mol", "methods_and_checks": ["Each cluster is a free molecule, whose name gives the bond that breaks after a dash, or as atoms 1 and 2 of its SMILES, and one step's rate isn't a film's etch rate. The functionals' values are def2-TZVPD single points by PySCF 2.15.1, in SMD water unless another continuum is named, on B3LYP-D4's structures, which a learned potential proposed, and with B3LYP-D4's vibrations. Any CCSD(T) is Psi4 1.11's DLPNO, with MP2's correction to the basis limit and ωB97M-V's solvation. The separate reactants are the cluster alone, and the etchant with its waters, each at 1 mol/L but for water, which is pure. Every method's barrier is along the path whose top is the lowest found by ωB97M-V, though it may start from a minimum beside that path, and every method's highest free energy is on that same path, which needn't be the lowest by the other methods. These calculations missed their check against measurements. ωB97M-V's barriers are 13 kJ/mol (17%) off on average for molecules in water, and order 49 of 53 clearly different pairs rightly, but its differences are about as far off as the measured ones are large. Against films' etch rates it's 27 kJ/mol (30%) off for Si, Ge and their compounds, and 44 (54%) too low for metals' oxides. It orders only 24 of 35 clear pairs of films rightly, and wrongly makes nitride faster than silica in dilute HF, and Ge slower than Si in H₂O₂.", {"for": ["OH⁻", "H₃O⁺ (hydrolysis)"], "about": "Water's own path also runs in such a bath, so a barrier above water's doesn't mean that this etchant slows the step."}, {"for": ["H₃O⁺ (hydrolysis)"], "about": "H₃O⁺ has to stay beside the bond, and one of its own few waters attacks, so its barrier is probably higher than in a bath. "}], "members": [{"member": "water", "ωB97M-V": 123.2, "PBE0-D3(BJ)": 119.4, "r²SCAN-D4": 111.6, "LC-ωPBE-D3(BJ)": 132.4, "CCSD(T)": 130.9, "ωB97M-V in C-PCM": 128.0}, {"member": "OH⁻", "ωB97M-V": 45.0, "PBE0-D3(BJ)": 49.8, "r²SCAN-D4": 42.3, "LC-ωPBE-D3(BJ)": 56.9, "CCSD(T)": 47.8, "ωB97M-V in C-PCM": 38.7}, {"member": "H₃O⁺ (hydrolysis)", "PBE0-D3(BJ)": 107.2, "r²SCAN-D4": 98.1, "LC-ωPBE-D3(BJ)": 117.2, "CCSD(T)": 122.3, "ωB97M-V in C-PCM": 111.8}, {"member": "HF", "ωB97M-V": 95.9, "PBE0-D3(BJ)": 95.2, "r²SCAN-D4": 83.9, "LC-ωPBE-D3(BJ)": 103.4, "CCSD(T)": 104.5, "ωB97M-V in C-PCM": 108.1}, {"member": "F⁻", "ωB97M-V": 67.9, "PBE0-D3(BJ)": 73.6, "r²SCAN-D4": 63.2, "LC-ωPBE-D3(BJ)": 85.6, "CCSD(T)": 68.8, "ωB97M-V in C-PCM": 64.1}, {"member": "HF₂⁻", "ωB97M-V": 85.6, "PBE0-D3(BJ)": 86.7, "r²SCAN-D4": 75.6, "LC-ωPBE-D3(BJ)": 99.9, "ωB97M-V in C-PCM": 80.6}]}, {"quantity": "the free energy of the whole reaction with the neutral reagent, between separate molecules with no explicit water at 25 °C, in kJ/mol", "methods_and_checks": ["Each cluster is a free molecule, whose name gives the bond that breaks after a dash, or as atoms 1 and 2 of its SMILES, and one step's rate isn't a film's etch rate. The functionals' values are def2-TZVPD single points by PySCF 2.15.1, in SMD water unless another continuum is named, on B3LYP-D4's structures, which a learned potential proposed, and with B3LYP-D4's vibrations. Any CCSD(T) is Psi4 1.11's DLPNO, with MP2's correction to the basis limit and ωB97M-V's solvation. The separate reactants are the cluster alone, and the etchant with its waters, each at 1 mol/L but for water, which is pure.", "Against eight measured equilibria, ωB97M-V's net reactions are 28 kJ/mol (109%) too favourable for the four in which HF replaces a borate's OH, and 6 (47%) off on average for the rest.", {"for": ["HF"], "about": "Against the NBS tables (Wagman et al., J. Phys. Chem. Ref. Data 11, Suppl. 2, 1982), ωB97M-V in SMD hydrates a lone HF 14 kJ/mol (43%) too weakly, and a water 4 kJ/mol (16%) too strongly, which by itself makes the side with HF too high."}], "members": [{"member": "water", "ωB97M-V": -151.0, "PBE0-D3(BJ)": -143.6, "r²SCAN-D4": -154.5, "LC-ωPBE-D3(BJ)": -149.1, "CCSD(T)": -150.7, "ωB97M-V in C-PCM": -151.0}, {"member": "HF", "ωB97M-V": -191.6, "PBE0-D3(BJ)": -182.4, "r²SCAN-D4": -196.8, "LC-ωPBE-D3(BJ)": -188.6, "CCSD(T)": -191.0, "ωB97M-V in C-PCM": -191.4}], "agreement": {"margin": 4.0, "all methods": {"on_each_member's_sign": {"agree": 2, "disagree": 0}, "on_each_pair's_order": {"agree": 1, "disagree": 0}}, "PBE0-D3(BJ) against ωB97M-V": {"on_each_member's_sign": {"agree": 2, "disagree": 0}, "on_each_pair's_order": {"agree": 1, "disagree": 0}, "mean_difference": 8.3, "mean_absolute_difference_as_percent_of_the_mean_size": 4.8, "mean_absolute_difference_in_changes_between_members_as_percent_of_their_mean_size": 4.4}, "r²SCAN-D4 against ωB97M-V": {"on_each_member's_sign": {"agree": 2, "disagree": 0}, "on_each_pair's_order": {"agree": 1, "disagree": 0}, "mean_difference": -4.35, "mean_absolute_difference_as_percent_of_the_mean_size": 2.5, "mean_absolute_difference_in_changes_between_members_as_percent_of_their_mean_size": 4.2}, "LC-ωPBE-D3(BJ) against ωB97M-V": {"on_each_member's_sign": {"agree": 2, "disagree": 0}, "on_each_pair's_order": {"agree": 1, "disagree": 0}, "mean_difference": 2.45, "mean_absolute_difference_as_percent_of_the_mean_size": 1.4, "mean_absolute_difference_in_changes_between_members_as_percent_of_their_mean_size": 2.7}, "CCSD(T) against ωB97M-V": {"on_each_member's_sign": {"agree": 2, "disagree": 0}, "on_each_pair's_order": {"agree": 1, "disagree": 0}, "mean_difference": 0.45, "mean_absolute_difference_as_percent_of_the_mean_size": 0.3, "mean_absolute_difference_in_changes_between_members_as_percent_of_their_mean_size": 0.7}, "ωB97M-V in C-PCM against ωB97M-V": {"on_each_member's_sign": {"agree": 2, "disagree": 0}, "on_each_pair's_order": {"agree": 1, "disagree": 0}, "mean_difference": 0.1, "mean_absolute_difference_as_percent_of_the_mean_size": 0.1, "mean_absolute_difference_in_changes_between_members_as_percent_of_their_mean_size": 0.5}}}]}